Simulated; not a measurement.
{"formula": "Hf2V3Cr", "space_group": "R-3m", "property": "electric field gradients and quadrupole couplings", "method": {"name": "r²SCAN", "program": "dft", "known_error": "In our tests on 74 crystals, none a known magnet or with a U, 83 quadrupole couplings lay typically 10% from the measured ones, but small ones can be far off, and in four salts with nearly degenerate d orbitals Fe's Mössbauer splittings were mostly 1.6 to 3 times too large."}, "notes": ["The gradients are for atoms at rest. Vzz is the tensor's principal value of largest size. A coupling is the size of eQVzz/h, for the isotope's tabulated quadrupole moment Q (Stone, IAEA, INDC(NDS)-0833, 2021).", "Spin–orbit coupling is left out, which can move the gradients at and beside Hf. In our tests it moved some heavy elements' by next to nothing, and Bi's in Bi₂Se₃ by over half.", "The gradients are those of the magnetic state, whose order, uneven filling of the orbitals or slight distortion can give a site a gradient or an asymmetry that the structure's symmetry forbids. Where it makes a site's atoms differ, the largest is given. An NQR line leaves out the hyperfine field of that order, which would split it.", "The remaining notes are on the crystal's structure and ground state.", "r²SCAN puts the magnetic metals Cr, Fe and Co too low in energy beside many of their compounds, so one that has been made can seem unstable, most of all where that element is among its competing phases.", "r²SCAN can give a metal moments that are too large, or that the real one lacks, and can choose the wrong order."], "caution": "Some of these results are doubtful; see the notes after them.", "structure": {"cell": {"a": 5.195, "c": 12.655}, "sites": [["Hf", "6c", 0, 0, 0.3752], ["V", "9d", 0.5, 0, 0.5], ["Cr", "3a", 0, 0, 0]], "relaxed_in": "r²SCAN", "starting_structure": "a calculated one from the Alexandria database"}, "values": {"sites": {"Hf": {"Vzz_1e21_V_per_m2": -1.86, "asymmetry": 0.0, "isotope": "177Hf", "quadrupole_coupling_size_MHz": 151, "highest_NQR_line_MHz": 32.4}, "V": {"Vzz_1e21_V_per_m2": -1.34, "asymmetry": 0.33, "Vzz_axis": "at 16° to its shortest bond (to Cr)", "isotope": "51V", "quadrupole_coupling_size_MHz": 1.69, "highest_NQR_line_MHz": 0.357}, "Cr": {"Vzz_1e21_V_per_m2": 0.41, "asymmetry": 0.0, "isotope": "53Cr", "quadrupole_coupling_size_MHz": 1.5, "highest_NQR_line_MHz": 0.748}}}, "ground_state": {"method": "r²SCAN", "program": "dft", "energy_above_hull_meV_per_atom": 10, "magnetic_order": "ferrimagnetic"}, "notes_on_the_results": {"notes": ["By Löwdin's projections, V's d orbitals hold 3.95 electrons, and dxy + dx²−y² − (dxz + dyz)/2 − dz² is −0.07, with z along the axis of Vzz. These counts move charge from anions to cations, so they compare only between sites with like neighbours, and to about 0.03 electron. A positive imbalance makes Vzz more positive, but uneven p orbitals, which aren't counted, often outweigh it.", "At Hf and Cr, a coarser mesh of k-points may change the gradient by up to a quarter, or by 0.04 × 10²¹ V/m² where it is small."]}, "run_times": {"this_property": ["r²SCAN single point with electric field gradients, 2 runs (6 atoms, spin-polarised): 33 s (12×12×12 k-mesh) and 62 s (16×16×16 k-mesh) on 16 vCPUs (AMD EPYC).", "r²SCAN single point (6 atoms, 1,024 k-points, spin-polarised): 80 s on 4 vCPUs (AMD EPYC).", "Together these used 31 vCPU-minutes."]}}